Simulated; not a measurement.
{"formula": "LaAu2InGe", "space_group": "P4/nmm", "property": "electric field gradients and quadrupole couplings", "method": {"name": "r²SCAN", "program": "dft", "known_error": "These runs use's own PAW data, which differ from the ground state's."}, "notes": ["The gradients are for atoms at rest. Vzz is the tensor's principal value of largest size. A coupling is the size of eQVzz/h, for the isotope's tabulated quadrupole moment Q (Stone, IAEA, INDC(NDS)-0833, 2021). A site's number counts its element's sites in the structure's order.", "Spin–orbit coupling is left out, which can move the gradients at and beside Au and In. In our tests it moved some heavy elements' by next to nothing, and Bi's in Bi₂Se₃ by over half."], "caution": "Some of these results are doubtful; see the notes after them.", "structure": {"origin_choice": 2, "cell": {"a": 4.467, "c": 11.194}, "sites": [["La", "2c", 0.25, 0.25, 0.2265], ["Au", "2a", 0.75, 0.25, 0], ["Au", "2c", 0.25, 0.25, 0.6499], ["In", "2b", 0.75, 0.25, 0.5], ["Ge", "2c", 0.25, 0.25, 0.8721]], "relaxed_in": "r²SCAN", "starting_structure": "a guess, made by putting other elements into another crystal's structure, and relaxing or resizing it with learned potentials"}, "values": {"sites": {"La": {"Vzz_1e21_V_per_m2": 5.29, "asymmetry": 0.0, "isotope": "139La", "quadrupole_coupling_size_MHz": 26.4, "highest_NQR_line_MHz": 5.65}, "Au1": {"Vzz_1e21_V_per_m2": -10.9, "asymmetry": 0.0, "Vzz_axis": "along c", "isotope": "197Au", "quadrupole_coupling_size_MHz": 145, "highest_NQR_line_MHz": 72.3}, "Au2": {"Vzz_1e21_V_per_m2": -5.28, "asymmetry": 0.0, "Vzz_axis": "along c (towards a neighbouring Ge)", "isotope": "197Au", "quadrupole_coupling_size_MHz": 69.9, "highest_NQR_line_MHz": 34.9}, "In": {"Vzz_1e21_V_per_m2": -5.52, "asymmetry": 0.0, "isotope": "115In", "quadrupole_coupling_size_MHz": 103, "highest_NQR_line_MHz": 17.2}, "Ge": {"Vzz_1e21_V_per_m2": 1.88, "asymmetry": 0.0, "isotope": "73Ge", "quadrupole_coupling_size_MHz": 8.9, "highest_NQR_line_MHz": 1.48}}}, "ground_state": {"method": "r²SCAN", "program": "dft", "energy_above_hull_meV_per_atom": 0, "magnetic_order": "none"}, "notes_on_the_results": {"notes": ["By Löwdin's projections in the DFT code, Au1's d orbitals hold 9.59 electrons, and dxy + dx²−y² − (dxz + dyz)/2 − dz² is +0.04, with z along the axis of Vzz; Au2's d orbitals hold 9.58 electrons, and dxy + dx²−y² − (dxz + dyz)/2 − dz² is +0.03, with z along the axis of Vzz. These counts move charge from anions to cations, so they compare only between sites with like neighbours, and to about 0.03 electron. A positive imbalance makes Vzz more positive, but uneven p orbitals, which aren't counted, often outweigh it.", "The gradient at Au1 and Au2 is less sure than the known error says. Those of linear gold(I) were 11 to 38% too small, and those of square-planar gold(III) up to 1.9 mm/s off, most of all where the measured one is near zero.", "At La, In and Ge, a coarser mesh of k-points may change the gradient by up to a quarter, or by 0.04 × 10²¹ V/m² where it is small."]}, "run_times": {"this_property": ["r²SCAN single point with electric field gradients (10 atoms, 1,690 k-points): 1.9 min on 4 vCPUs (Intel Xeon).", "r²SCAN single point with electric field gradients on a coarser k-mesh as a check (10 atoms, 784 k-points): 70 s on 4 vCPUs (Intel Xeon).", "r²SCAN single point (10 atoms, 384 k-points): 32 s on 4 vCPUs (AMD EPYC).", "Together these used 15 vCPU-minutes."]}}